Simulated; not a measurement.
{"material": "amorphous Co₆₅P₁₉Ta₁₆", "nominal_atomic_percent": {"Co": 65.0, "P": 19.0, "Ta": 16.0}, "how_its_cells_were_made": "The learned potential PET-OMat-S 1.0 cooled 4 melts of about 100 atoms (starting temperature 2100 to 2200 K) at 23 to 25 K/ps, with its pressure corrected to DFT's, to 45% of their starting temperature, and then to 300 K in a few ps. VASP, in r²SCAN at one k-point, with collinear spin from a ferromagnetic start, then relaxed each glass's atoms and volume at 0 K. So fast a quench leaves more disorder than a real glass has, and the composition may really crystallise or unmix.", "cell": "Number 4 of 4. One cell's values scatter about the glass's.", "atoms_in_the_cell": {"Co": 65, "P": 19, "Ta": 16}, "structure": {"method": "A learned potential's quench, relaxed in r²SCAN by VASP.", "cubic_cell_side_angstrom": 10.566, "positions_angstrom": {"Co": [[1.1, 4.25, 9.45], [0.29, 4.68, 1.57], [5.67, 10.56, 8.48], [2.41, 7.05, 1.67], [6.55, 2.02, 3.52], [3.8, 5.32, 5.45], [8.09, 2.33, 7.25], [6.7, 9.63, 6.58], [0.14, 3.58, 4.06], [5.93, 1.52, 5.98], [1.49, 0.13, 3.16], [3.02, 9.41, 4.82], [4.37, 10.27, 6.45], [6.96, 7.53, 7.68], [1.83, 7.98, 8.4], [9.81, 4.22, 7.23], [8.28, 2.42, 9.98], [9.51, 0.09, 10.3], [0.76, 6.79, 10.53], [8.13, 5.82, 6.22], [10.46, 6.93, 6.94], [6.74, 0.6, 10.47], [2.67, 0.72, 0.93], [9.05, 5.33, 3.38], [6.61, 6.65, 0.91], [6.23, 2.33, 8.58], [2.02, 7.33, 5.84], [8.46, 9.6, 4.58], [10.47, 7.02, 2.15], [2.77, 3.54, 3.96], [3.02, 10.51, 8.76], [10.19, 2.02, 5.92], [9.71, 1.18, 3.67], [0.29, 2.27, 0.15], [2.07, 1.08, 6.54], [9.9, 7.45, 4.66], [4.41, 1.78, 10.09], [9.62, 5.93, 8.94], [3.82, 2.95, 6.17], [4.16, 5.38, 3.02], [1.46, 2.51, 2.3], [1.43, 8.25, 3.5], [5.58, 6.21, 9.32], [6.1, 3.95, 6.55], [9.09, 8.29, 0.59], [2.62, 8.72, 10.41], [8.95, 8.75, 8.61], [8.81, 5.74, 0.84], [3.06, 6.2, 9.91], [4.59, 9.98, 10.52], [0.51, 10.1, 7.97], [3.39, 6.22, 7.54], [2.54, 4.71, 1.28], [0.91, 9.29, 1.2], [8.95, 0.04, 6.83], [4.85, 7.74, 5.81], [4.56, 7.67, 0.54], [2.45, 2.4, 8.51], [6.66, 8.8, 9.96], [7.11, 7.69, 5.16], [6.12, 3.93, 10.54], [5.44, 7.47, 3.13], [9.95, 9.22, 2.86], [5.24, 0.63, 1.87], [6.22, 5.6, 4.69]], "P": [[8.83, 8.4, 6.44], [4.3, 1.54, 7.69], [6.78, 2.32, 1.31], [8.0, 0.49, 8.69], [2.43, 2.87, 0.09], [7.91, 1.01, 5.09], [6.07, 8.99, 1.61], [5.57, 5.97, 7.05], [0.26, 8.87, 9.72], [1.34, 5.92, 8.22], [3.47, 7.28, 4.06], [10.11, 5.31, 5.35], [7.85, 6.99, 9.67], [2.33, 9.4, 6.9], [9.64, 4.07, 10.19], [4.67, 5.4, 0.76], [5.14, 3.54, 4.41], [1.34, 1.82, 4.58], [10.52, 0.74, 1.64]], "Ta": [[6.7, 4.72, 2.5], [1.64, 3.95, 6.5], [3.51, 9.35, 2.32], [10.45, 1.89, 8.29], [7.99, 7.59, 2.85], [7.96, 0.07, 2.07], [4.33, 4.1, 8.61], [7.5, 4.57, 8.52], [3.83, 1.19, 4.13], [4.5, 8.31, 8.37], [5.93, 9.85, 4.16], [9.06, 3.05, 2.05], [8.16, 3.52, 4.99], [0.38, 9.86, 5.31], [4.31, 2.98, 1.85], [1.48, 5.68, 3.75]]}}, "density": {"method": "The volume that VASP's r²SCAN gave after the learned potential's quench.", "known_error": "Against 31 measured amorphous metals it was 3% high on average, and its root-mean-square error in a change was 9%.", "g_per_cm3": 10.3}}